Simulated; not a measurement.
{"material": "Zn on CdTe(110)", "family": "semiconductors under one contact", "design": {"semiconductor": "CdTe", "face": "(110)", "contact": "Zn"}, "name": "Zn on CdTe(110)", "semiconductor": "CdTe", "semiconductor_face": "(110)", "contact": "Zn", "contact_structure": "hcp", "contact_space_group": "P6_3/mmc", "spin": "none, so any magnetic order is left out", "terminating_element": null, "segregated_element": null, "method": "Periodic cells of alternating semiconductor and contact, each with two interfaces and its own orientation of the contact, which takes the strain. The learned potential PET-MAD chose each cell's endings and arrangement. Our DFT code then relaxed all but the semiconductor's middle in r²SCAN (PAW, 480 eV). A barrier joins r²SCAN's Fermi level to the bulk's HSE06 band edges through the electrostatic potential in that middle, with spin–orbit coupling in the valence edge. It and the interface energy are means of the cell's two interfaces. The interface energy is against the bulk semiconductor and the strained contact, whose strain energy is the learned potential's, at the chemical potentials given, which are in the middle of any range that is left free, and against the pure element for any added atoms. That with no reservoir has each cell at the potentials that favour it least, of those that the two crystals allow. A relaxation has settled once its forces are under 0.12 eV/Å and the next step promises under 0.03 eV, or once they are under 0.35 eV/Å and two steps have gained under 0.03 eV.", "check_against_measurements": {"summary": "The calculated electron barriers were compared with 84 published values, for cleanly laid metals and a few silicides on 16 semiconductors, and their difference between two semiconductors under one contact was 0.42 eV off (root mean square), or 0.38 eV without two partly finished cases. Diamond, SiC, GaN and ZnO were then set aside, as their barriers had been 0.6 to 1.2 eV off in separate checks of changing the contact, and on the other eleven it was 0.30 eV off, against 0.58 eV for predicting none, with barriers that were 0.16 eV too low on average, and nearly 0.4 eV on ZnS, ZnTe and CdTe. The difference between two contacts on one III–V crystal was worse than predicting none, and so was that between two nitrides or other such compounds on Si or Ge. On Ge, counting a later comparison, six of the seven contacts that were calculated under 0.35 eV measure 0.49 to 0.60. The ordered alloys, InAs, GaSb, AlSb, AlP, BP, BAs, BeTe, CdSe, the polar faces of CdS, compound contacts on any of these but Si and Ge, hole barriers, interface energies and the effect of changing the face are unchecked.", "properties": {"electron barrier": {"bar": "missed, with an error in a change of 0.42 eV, against a bar of 0.40 and 1.50 for predicting no change, once two partly finished cases are counted", "least_change_taken_as_resolved": "0.45 eV"}}, "failed": {"a barrier's change between two contacts on one III–V crystal": "an error in a change of 0.22 eV, against a bar of 0.40 and 0.17 for predicting no change", "a barrier's change between two nitrides or other such compounds on Si or Ge": "an error in a change of 0.36 eV, against a bar of 0.40 and 0.26 for predicting no change"}}, "notes": ["every interface is clean and at 0 K; the search lets the outer 3 to 4 Å of each crystal mix, which for a reactive metal can take up most or all of the contact, as that may be only 11 Å thick", "the search is short and can miss the lowest arrangement, and the barriers have no image lowering or band bending", "the k-mesh is shifted to leave out the zone's centre, so states at a band's very edge aren't sampled; a negative barrier means that the Fermi level lies in the band, and its size is rough", "VASP supplied the band edges' small steps from the k-mesh to the true extrema, and the spin–orbit shift"], "caution": "Some of these results are doubtful; see the notes after them.", "electron_barrier_eV": 0.36, "hole_barrier_eV": 0.89, "hse06_band_gap_eV": 1.24, "interface_energy_J_per_m2": 0.41, "interface_energy_with_no_reservoir_J_per_m2": 0.47, "values_are": "means over the cells", "cells_without_a_result": 0, "barrier_standard_error_eV": 0.1, "barrier_standard_error_is": "from the 0.14 eV by which such a contact's cells usually scatter", "chemical_potentials_against_the_elements_eV": {"Cd": -0.57, "Te": -0.57, "Zn": 0.0}, "cells": [{"contact_face": "(0001)", "contact_strains_percent": [-3.6, -6.9], "area_angstrom2": 91.3, "formula": "Cd35Te36Zn103", "electron_barrier_eV": 0.32, "hole_barrier_eV": 0.92, "interface_energy_J_per_m2": 0.39, "k_mesh": [4, 2, 1], "largest_force_eV_per_angstrom": 0.053, "relaxation_settled": true, "thickest_mixed_layer_angstrom": 0.0, "contact_atoms": 103, "contact_atoms_over_3.6_angstrom_from_the_semiconductors": 80, "structure_from_the_learned_potential": {"lattice_angstrom": [[0.0, 6.561, 0.0], [-13.917, 0.0, 0.0], [1.511, 1.01, 44.577]], "species": ["Zn", "Zn", "Zn", "Zn", "Zn", "Zn", "Zn", "Zn", "Zn", "Zn", "Zn", "Zn", "Zn", "Zn", "Zn", "Zn", "Zn", "Zn", "Zn", "Zn", "Zn", "Zn", "Zn", "Zn", "Zn", "Zn", "Zn", "Zn", "Zn", "Zn", "Zn", "Zn", "Zn", "Zn", "Cd", "Cd", "Cd", "Te", "Te", "Te", "Te", "Te", "Te", "Cd", "Cd", "Cd", "Cd", "Te", "Te", "Cd", "Cd", "Te", "Te", "Te", "Te", "Cd", "Cd", "Cd", "Te", "Te", "Te", "Cd", "Cd", "Cd", "Te", "Te", "Te", "Cd", "Cd", "Cd", "Te", "Te", "Te", "Cd", "Cd", "Cd", "Te", "Te", "Te", "Cd", "Cd", "Cd", "Te", "Te", "Te", "Cd", "Cd", "Cd", "Te", "Te", "Te", "Cd", "Cd", "Cd", "Cd", "Cd", "Cd", "Te", "Te", "Te", "Te", "Te", "Te", "Zn", "Cd", "Cd", "Zn", "Zn", "Zn", "Zn", "Zn", "Zn", "Zn", "Zn", "Zn", "Zn", "Zn", "Zn", "Zn", "Zn", "Zn", "Zn", "Zn", "Zn", "Zn", "Zn", "Zn", "Zn", "Zn", "Zn", "Zn", "Zn", "Zn", "Zn", "Zn", "Zn", "Zn", "Zn", "Zn", "Zn", "Zn", "Zn", "Zn", "Zn", "Zn", "Zn", "Zn", "Zn", "Zn", "Zn", "Zn", "Zn", "Zn", "Zn", "Zn", "Zn", "Zn", "Zn", "Zn", "Zn", "Zn", "Zn", "Zn", "Zn", "Zn", "Zn", "Zn", "Zn", "Zn", "Zn", "Zn", "Zn", "Zn", "Zn"], "cartesian_positions_angstrom": [[-5.109, 1.468, -19.841], [-0.144, 0.662, -19.569], [-9.993, 2.088, -19.646], [-3.433, 3.4, -19.844], [-1.822, 5.356, -19.671], [-8.369, 4.06, -19.769], [-6.748, 6.059, -19.806], [-12.423, 2.577, -19.485], [-0.95, 3.016, -19.719], [-9.148, 6.344, -18.992], [-5.872, 3.748, -19.058], [-13.331, 4.879, -18.94], [-4.265, 5.701, -19.084], [-10.81, 4.398, -18.909], [-7.524, 1.795, -18.871], [-11.622, 0.237, -18.797], [-2.582, 1.143, -18.982], [-5.834, 0.447, -17.261], [-13.151, 1.552, -16.97], [-4.178, 2.438, -17.196], [-0.908, 6.172, -16.946], [-9.184, 3.014, -17.073], [-2.559, 4.285, -16.518], [-7.475, 4.961, -17.146], [-12.375, 5.711, -16.377], [-8.233, 0.724, -16.472], [-3.405, 0.051, -16.69], [-9.875, 5.302, -16.41], [-10.709, 1.113, -16.374], [-5.039, 4.705, -16.502], [-0.078, 3.836, -16.534], [-1.715, 1.96, -16.38], [-6.622, 2.748, -16.286], [-11.544, 3.412, -15.885], [-13.88, 6.456, -14.1], [-4.643, 6.273, -14.157], [-9.39, 0.046, -13.921], [-6.894, 1.576, -13.86], [-2.346, 1.486, -13.782], [-11.673, 1.801, -13.645], [-9.247, 4.978, -11.623], [0.0, 4.98, -11.633], [-4.626, 4.89, -11.667], [-2.273, 3.301, -11.572], [-6.948, 3.302, -11.56], [-11.59, 3.434, -11.326], [-4.623, 6.549, -9.346], [-2.333, 1.662, -9.266], [-6.934, 1.648, -9.274], [-0.027, 0.034, -9.287], [-9.244, 0.028, -9.26], [-11.589, 1.628, -9.186], [-0.009, 4.937, -6.976], [-9.26, 4.922, -6.967], [-4.636, 4.948, -6.99], [-11.599, 3.321, -6.904], [-6.932, 3.288, -6.94], [-2.327, 3.296, -6.933], [-11.598, 1.64, -4.639], [-6.959, 1.64, -4.639], [-2.32, 1.64, -4.639], [-9.278, 0.0, -4.639], [-4.639, 0.0, -4.639], [0.0, 0.0, -4.639], [-9.278, 4.92, -2.32], [-4.639, 4.92, -2.32], [0.0, 4.92, -2.32], [-6.959, 3.28, -2.32], [-2.32, 3.28, -2.32], [-11.598, 3.28, -2.32], [-6.959, 1.64, 0.0], [-2.32, 1.64, 0.0], [-11.598, 1.64, 0.0], [-4.639, 0.0, 0.0], [0.0, 0.0, 0.0], [-9.278, 0.0, 0.0], [-4.639, 4.92, 2.32], [0.0, 4.92, 2.32], [-9.278, 4.92, 2.32], [-2.32, 3.28, 2.32], [-11.598, 3.28, 2.32], [-6.959, 3.28, 2.32], [-2.32, 1.64, 4.639], [-11.598, 1.64, 4.639], [-6.959, 1.64, 4.639], [0.0, 0.0, 4.639], [-9.278, 0.0, 4.639], [-4.639, 0.0, 4.639], [0.009, 4.881, 6.921], [-9.27, 4.903, 6.942], [-4.669, 4.894, 6.931], [-11.587, 3.255, 6.982], [-6.968, 3.24, 6.987], [-2.332, 3.281, 6.957], [-9.223, 0.067, 9.165], [-13.878, 0.016, 9.181], [-4.723, 0.031, 9.176], [-2.344, 1.537, 9.208], [-11.563, 1.627, 9.341], [-6.962, 1.749, 9.434], [-0.077, 4.665, 11.294], [-9.141, 4.919, 11.441], [-4.716, 4.76, 11.389], [-7.003, 3.239, 11.689], [-11.531, 3.202, 11.71], [-2.469, 2.947, 11.644], [-8.998, 6.535, 13.667], [-7.443, 1.972, 13.908], [-4.169, 5.862, 13.799], [-13.186, 5.173, 13.783], [-2.523, 1.245, 13.897], [-5.901, 3.943, 14.053], [-10.682, 4.646, 14.096], [-9.885, 2.275, 14.129], [-0.095, 0.862, 14.475], [-0.923, 3.187, 13.988], [-11.526, 0.378, 14.493], [-4.987, 1.605, 14.169], [-12.342, 2.779, 14.541], [-1.764, 5.52, 14.644], [-3.393, 3.544, 14.711], [-6.652, 6.281, 14.727], [-8.311, 4.221, 14.945], [-5.001, 4.926, 16.401], [0.011, 4.253, 16.308], [-9.901, 5.632, 16.475], [-6.636, 2.966, 16.644], [-3.363, 0.295, 16.59], [-8.239, 1.045, 16.577], [-1.736, 2.243, 16.521], [-10.686, 1.485, 16.797], [-13.205, 1.888, 16.958], [-0.883, 6.474, 17.145], [-12.304, 6.082, 17.223], [-11.553, 3.758, 17.37], [-5.771, 0.635, 17.268], [-4.166, 2.616, 17.232], [-2.489, 4.533, 17.248], [-7.451, 5.288, 17.395], [-9.044, 3.294, 17.56], [-9.691, 0.66, 20.315], [-8.822, 4.95, 19.681], [-7.989, 2.587, 20.18], [-12.078, 1.15, 19.276], [-11.331, 5.35, 19.604], [-10.474, 2.985, 19.863], [-0.741, 1.578, 19.24], [-13.791, 5.795, 19.859], [-12.989, 3.36, 20.077], [-3.148, 1.9, 20.027], [-2.359, 6.176, 19.334], [-1.538, 3.852, 19.903], [-5.63, 2.263, 19.361], [-4.746, 6.518, 20.094], [-4.003, 4.223, 19.378], [-7.238, 0.324, 19.468], [-6.348, 4.554, 20.157], [-9.468, 2.307, 22.506], [-8.648, 6.489, 23.082], [-7.804, 4.216, 22.346], [-11.912, 2.798, 22.585], [-11.157, 6.986, 23.129], [-10.267, 4.8, 22.046], [-0.482, 3.206, 22.511], [-13.546, 0.931, 21.916], [-12.741, 5.168, 22.394], [-2.965, 3.54, 22.133], [-2.006, 1.244, 23.016], [-1.378, 5.577, 22.025], [-5.34, 3.856, 22.913], [-4.569, 1.559, 22.21], [-3.689, 5.824, 23.011], [-6.991, 1.896, 23.06], [-6.202, 6.191, 22.248]]}, "structure_relaxed_in_r2scan": {"lattice_angstrom": [[0.0, 6.561, 0.0], [-13.917, 0.0, 0.0], [1.538, 1.146, 44.72]], "species": ["Zn", "Zn", "Zn", "Zn", "Zn", "Zn", "Zn", "Zn", "Zn", "Zn", "Zn", "Zn", "Zn", "Zn", "Zn", "Zn", "Zn", "Zn", "Zn", "Zn", "Zn", "Zn", "Zn", "Zn", "Zn", "Zn", "Zn", "Zn", "Zn", "Zn", "Zn", "Zn", "Zn", "Zn", "Cd", "Cd", "Cd", "Te", "Te", "Te", "Te", "Te", "Te", "Cd", "Cd", "Cd", "Cd", "Te", "Te", "Cd", "Cd", "Te", "Te", "Te", "Te", "Cd", "Cd", "Cd", "Te", "Te", "Te", "Cd", "Cd", "Cd", "Te", "Te", "Te", "Cd", "Cd", "Cd", "Te", "Te", "Te", "Cd", "Cd", "Cd", "Te", "Te", "Te", "Cd", "Cd", "Cd", "Te", "Te", "Te", "Cd", "Cd", "Cd", "Te", "Te", "Te", "Cd", "Cd", "Cd", "Cd", "Cd", "Cd", "Te", "Te", "Te", "Te", "Te", "Te", "Zn", "Cd", "Cd", "Zn", "Zn", "Zn", "Zn", "Zn", "Zn", "Zn", "Zn", "Zn", "Zn", "Zn", "Zn", "Zn", "Zn", "Zn", "Zn", "Zn", "Zn", "Zn", "Zn", "Zn", "Zn", "Zn", "Zn", "Zn", "Zn", "Zn", "Zn", "Zn", "Zn", "Zn", "Zn", "Zn", "Zn", "Zn", "Zn", "Zn", "Zn", "Zn", "Zn", "Zn", "Zn", "Zn", "Zn", "Zn", "Zn", "Zn", "Zn", "Zn", "Zn", "Zn", "Zn", "Zn", "Zn", "Zn", "Zn", "Zn", "Zn", "Zn", "Zn", "Zn", "Zn", "Zn", "Zn", "Zn", "Zn", "Zn", "Zn"], "cartesian_positions_angstrom": [[-5.138, 1.46, -19.908], [-0.163, 0.655, -19.598], [-10.013, 2.039, -19.698], [-3.466, 3.404, -19.974], [-1.852, 5.366, -19.685], [-8.396, 4.031, -19.816], [-6.779, 6.048, -19.871], [-12.444, 2.554, -19.423], [-0.949, 3.042, -19.89], [-9.16, 6.304, -18.945], [-5.919, 3.751, -19.042], [-13.352, 4.873, -18.958], [-4.288, 5.688, -19.068], [-10.806, 4.377, -18.996], [-7.542, 1.778, -18.895], [-11.646, 0.195, -18.881], [-2.602, 1.168, -19.089], [-5.851, 0.396, -17.311], [-13.158, 1.475, -16.915], [-4.172, 2.395, -17.238], [-0.902, 6.151, -16.946], [-9.156, 2.992, -17.005], [-2.538, 4.25, -16.689], [-7.462, 4.916, -16.94], [-12.378, 5.651, -16.36], [-8.234, 0.68, -16.504], [-3.392, 0.022, -16.736], [-9.891, 5.25, -16.354], [-10.704, 1.065, -16.494], [-5.016, 4.665, -16.451], [-0.085, 3.778, -16.608], [-1.736, 1.927, -16.314], [-6.567, 2.67, -16.26], [-11.554, 3.334, -15.893], [-13.808, 6.506, -14.115], [-4.612, 6.259, -14.183], [-9.393, 0.066, -13.932], [-6.874, 1.542, -13.827], [-2.324, 1.447, -13.736], [-11.64, 1.83, -13.625], [-9.236, 4.98, -11.614], [0.011, 4.981, -11.641], [-4.62, 4.893, -11.657], [-2.272, 3.304, -11.594], [-6.941, 3.3, -11.575], [-11.584, 3.447, -11.304], [-4.623, 6.561, -9.35], [-2.329, 1.672, -9.264], [-6.933, 1.658, -9.267], [-0.032, 0.029, -9.308], [-9.242, 0.031, -9.274], [-11.591, 1.623, -9.176], [-0.008, 4.942, -6.973], [-9.263, 4.929, -6.962], [-4.634, 4.952, -6.984], [-11.601, 3.322, -6.912], [-6.936, 3.296, -6.945], [-2.326, 3.298, -6.942], [-11.598, 1.64, -4.639], [-6.959, 1.64, -4.639], [-2.32, 1.64, -4.639], [-9.278, 0.0, -4.639], [-4.639, 0.0, -4.639], [0.0, 0.0, -4.639], [-9.278, 4.92, -2.32], [-4.639, 4.92, -2.32], [0.0, 4.92, -2.32], [-6.959, 3.28, -2.32], [-2.32, 3.28, -2.32], [-11.598, 3.28, -2.32], [-6.959, 1.64, 0.0], [-2.32, 1.64, 0.0], [-11.598, 1.64, 0.0], [-4.639, 0.0, 0.0], [0.0, 0.0, 0.0], [-9.278, 0.0, 0.0], [-4.639, 4.92, 2.32], [0.0, 4.92, 2.32], [-9.278, 4.92, 2.32], [-2.32, 3.28, 2.32], [-11.598, 3.28, 2.32], [-6.959, 3.28, 2.32], [-2.32, 1.64, 4.639], [-11.598, 1.64, 4.639], [-6.959, 1.64, 4.639], [0.0, 0.0, 4.639], [-9.278, 0.0, 4.639], [-4.639, 0.0, 4.639], [0.03, 4.882, 6.922], [-9.256, 4.878, 6.923], [-4.661, 4.888, 6.923], [-11.581, 3.237, 7.0], [-6.951, 3.222, 7.005], [-2.317, 3.293, 6.953], [-9.193, 0.014, 9.17], [-13.865, -0.014, 9.222], [-4.717, -0.002, 9.206], [-2.327, 1.498, 9.15], [-11.526, 1.575, 9.327], [-6.947, 1.718, 9.435], [-0.007, 4.566, 11.254], [-9.092, 4.882, 11.444], [-4.677, 4.681, 11.352], [-6.966, 3.229, 11.698], [-11.446, 3.147, 11.715], [-2.422, 2.861, 11.614], [-9.025, 6.487, 13.64], [-7.472, 1.955, 13.894], [-4.202, 5.836, 13.737], [-13.225, 5.142, 13.769], [-2.559, 1.221, 13.799], [-5.92, 3.923, 14.109], [-10.72, 4.618, 14.201], [-9.912, 2.242, 14.151], [-0.123, 0.849, 14.413], [-0.963, 3.182, 13.983], [-11.553, 0.367, 14.345], [-5.003, 1.59, 14.187], [-12.386, 2.757, 14.495], [-1.785, 5.518, 14.66], [-3.429, 3.535, 14.755], [-6.653, 6.254, 14.764], [-8.351, 4.187, 15.034], [-5.013, 4.921, 16.491], [-0.014, 4.242, 16.343], [-9.926, 5.599, 16.647], [-6.658, 2.936, 16.63], [-3.396, 0.299, 16.526], [-8.279, 1.022, 16.484], [-1.759, 2.221, 16.466], [-10.728, 1.459, 16.724], [-13.224, 1.871, 16.931], [-0.915, 6.479, 17.164], [-12.347, 6.063, 17.287], [-11.595, 3.706, 17.484], [-5.788, 0.623, 17.308], [-4.185, 2.614, 17.254], [-2.514, 4.532, 17.28], [-7.47, 5.263, 17.446], [-9.072, 3.239, 17.696], [-9.682, 0.672, 20.38], [-8.812, 4.962, 19.782], [-7.976, 2.609, 20.261], [-12.021, 1.208, 19.269], [-11.315, 5.372, 19.644], [-10.48, 3.03, 20.08], [-0.735, 1.624, 19.251], [-13.779, 5.83, 19.823], [-12.99, 3.371, 20.153], [-3.143, 1.954, 20.064], [-2.369, 6.232, 19.361], [-1.526, 3.901, 19.916], [-5.643, 2.299, 19.366], [-4.747, 6.569, 20.095], [-3.999, 4.265, 19.437], [-7.242, 0.346, 19.507], [-6.32, 4.581, 20.219], [-9.448, 2.385, 22.539], [-8.611, 6.601, 23.193], [-7.765, 4.306, 22.391], [-11.883, 2.923, 22.75], [-11.162, 7.072, 23.2], [-10.238, 4.873, 22.184], [-0.463, 3.317, 22.562], [-13.482, 1.066, 21.845], [-12.716, 5.273, 22.29], [-2.943, 3.624, 22.187], [-1.965, 1.338, 23.054], [-1.363, 5.693, 22.013], [-5.299, 3.938, 23.05], [-4.535, 1.641, 22.254], [-3.646, 5.926, 23.093], [-6.97, 1.984, 23.076], [-6.154, 6.259, 22.308]]}}, {"contact_face": "(0001)", "contact_strains_percent": [-0.7, -6.9], "area_angstrom2": 60.9, "formula": "Cd23Te24Zn66", "electron_barrier_eV": 0.39, "hole_barrier_eV": 0.85, "interface_energy_J_per_m2": 0.42, "k_mesh": [4, 4, 1], "largest_force_eV_per_angstrom": 0.058, "relaxation_settled": true, "thickest_mixed_layer_angstrom": 0.1, "contact_atoms": 66, "contact_atoms_over_3.6_angstrom_from_the_semiconductors": 50, "structure_from_the_learned_potential": {"lattice_angstrom": [[0.0, 6.561, 0.0], [-9.278, 0.0, 0.0], [-1.912, 0.284, 43.98]], "species": ["Zn", "Zn", "Zn", "Zn", "Zn", "Zn", "Zn", "Zn", "Zn", "Zn", "Zn", "Zn", "Zn", "Zn", "Zn", "Zn", "Zn", "Zn", "Zn", "Zn", "Zn", "Zn", "Cd", "Cd", "Te", "Te", "Te", "Te", "Cd", "Cd", "Te", "Te", "Cd", "Cd", "Te", "Te", "Cd", "Cd", "Te", "Te", "Cd", "Cd", "Te", "Te", "Cd", "Cd", "Te", "Te", "Cd", "Cd", "Te", "Te", "Cd", "Cd", "Te", "Te", "Cd", "Cd", "Te", "Te", "Cd", "Cd", "Cd", "Cd", "Te", "Te", "Te", "Te", "Zn", "Cd", "Zn", "Zn", "Zn", "Zn", "Zn", "Zn", "Zn", "Zn", "Zn", "Zn", "Zn", "Zn", "Zn", "Zn", "Zn", "Zn", "Zn", "Zn", "Zn", "Zn", "Zn", "Zn", "Zn", "Zn", "Zn", "Zn", "Zn", "Zn", "Zn", "Zn", "Zn", "Zn", "Zn", "Zn", "Zn", "Zn", "Zn", "Zn", "Zn", "Zn", "Zn", "Zn", "Zn"], "cartesian_positions_angstrom": [[-5.143, 4.774, -17.512], [-3.475, 0.03, -17.22], [-7.663, 5.414, -17.622], [-0.939, 5.998, -17.621], [-0.079, 3.642, -16.896], [-8.489, 1.218, -17.176], [-2.586, 4.172, -17.155], [-4.313, 2.392, -16.626], [-6.828, 3.032, -16.688], [-1.751, 1.73, -16.609], [-6.034, 0.541, -16.641], [-6.505, 5.04, -14.918], [-2.215, 6.132, -14.801], [-3.952, 4.337, -14.814], [-1.398, 3.714, -14.547], [-8.112, 3.186, -14.347], [-5.566, 2.484, -14.202], [-0.546, 1.343, -14.23], [-3.087, 1.876, -14.074], [-7.324, 0.752, -14.062], [-9.041, 5.537, -13.977], [-4.733, 0.007, -13.776], [-2.355, 3.249, -11.762], [-6.895, 3.101, -11.7], [-4.684, 4.974, -11.527], [-9.235, 4.795, -11.394], [-2.344, 1.657, -9.359], [-6.936, 1.623, -9.282], [-0.011, 0.058, -9.206], [-4.625, -0.007, -9.172], [-4.627, 4.877, -6.917], [-0.012, 4.913, -6.943], [-2.306, 3.24, -6.99], [-6.971, 3.283, -6.964], [-2.32, 1.64, -4.639], [-6.959, 1.64, -4.639], [0.0, 0.0, -4.639], [-4.639, 0.0, -4.639], [0.0, 4.92, -2.32], [-4.639, 4.92, -2.32], [-6.959, 3.28, -2.32], [-2.32, 3.28, -2.32], [-6.959, 1.64, 0.0], [-2.32, 1.64, 0.0], [-4.639, 0.0, 0.0], [0.0, 0.0, 0.0], [-4.639, 4.92, 2.32], [0.0, 4.92, 2.32], [-2.32, 3.28, 2.32], [-6.959, 3.28, 2.32], [-2.32, 1.64, 4.639], [-6.959, 1.64, 4.639], [0.0, 0.0, 4.639], [-4.639, 0.0, 4.639], [0.005, 4.945, 6.99], [-4.646, 4.951, 6.986], [-6.957, 3.303, 6.93], [-2.32, 3.325, 6.91], [-2.31, 1.613, 9.176], [-6.981, 1.679, 9.263], [-4.671, 6.6, 9.324], [-9.256, 6.55, 9.347], [-2.273, 3.373, 11.355], [-6.992, 3.333, 11.567], [-4.636, 4.892, 11.614], [-0.008, 5.011, 11.756], [-2.303, 1.592, 13.569], [-6.997, 1.394, 13.668], [-0.05, 0.105, 13.939], [-4.587, 6.307, 14.094], [-2.189, 3.248, 15.733], [-0.451, 5.101, 15.951], [-4.785, 3.968, 16.025], [-6.412, 2.133, 16.181], [-3.004, 5.609, 16.376], [-9.038, 2.778, 16.537], [-1.364, 0.895, 16.51], [-7.237, 4.512, 16.595], [-3.838, 1.589, 16.814], [-8.139, 0.368, 16.867], [-5.621, 6.359, 17.006], [-3.285, 3.672, 18.458], [-1.588, 5.586, 18.584], [-7.583, 2.558, 18.711], [-8.355, 5.104, 18.843], [-5.89, 4.361, 19.054], [-5.134, 1.818, 19.029], [-0.817, 3.3, 19.546], [-2.54, 1.455, 19.391], [-4.079, 6.024, 19.038], [-9.295, 0.9, 19.297], [-6.314, 2.582, 21.176], [-5.41, 0.259, 21.291], [-4.571, 4.4, 21.451], [-8.673, 3.172, 22.254], [-7.916, 0.762, 21.756], [-7.117, 4.954, 21.384], [-2.064, 3.855, 21.935], [-1.178, 1.469, 21.74], [-0.339, 5.496, 21.111], [-3.84, 2.074, 22.185], [-2.865, 6.243, 21.316], [-5.857, 4.65, 23.918], [-4.999, 2.346, 24.88], [-4.246, 6.6, 23.823], [-8.358, 5.309, 23.783], [-7.524, 2.98, 24.861], [-6.737, 0.531, 24.519], [-1.62, 5.948, 23.7], [-0.795, 3.616, 24.684], [-9.182, 1.22, 24.14], [-3.363, 4.179, 24.276], [-2.47, 1.736, 24.519]]}, "structure_relaxed_in_r2scan": {"lattice_angstrom": [[0.0, 6.561, 0.0], [-9.278, 0.0, 0.0], [-1.953, 0.327, 43.916]], "species": ["Zn", "Zn", "Zn", "Zn", "Zn", "Zn", "Zn", "Zn", "Zn", "Zn", "Zn", "Zn", "Zn", "Zn", "Zn", "Zn", "Zn", "Zn", "Zn", "Zn", "Zn", "Zn", "Cd", "Cd", "Te", "Te", "Te", "Te", "Cd", "Cd", "Te", "Te", "Cd", "Cd", "Te", "Te", "Cd", "Cd", "Te", "Te", "Cd", "Cd", "Te", "Te", "Cd", "Cd", "Te", "Te", "Cd", "Cd", "Te", "Te", "Cd", "Cd", "Te", "Te", "Cd", "Cd", "Te", "Te", "Cd", "Cd", "Cd", "Cd", "Te", "Te", "Te", "Te", "Zn", "Cd", "Zn", "Zn", "Zn", "Zn", "Zn", "Zn", "Zn", "Zn", "Zn", "Zn", "Zn", "Zn", "Zn", "Zn", "Zn", "Zn", "Zn", "Zn", "Zn", "Zn", "Zn", "Zn", "Zn", "Zn", "Zn", "Zn", "Zn", "Zn", "Zn", "Zn", "Zn", "Zn", "Zn", "Zn", "Zn", "Zn", "Zn", "Zn", "Zn", "Zn", "Zn", "Zn", "Zn"], "cartesian_positions_angstrom": [[-5.13, 4.762, -17.498], [-3.466, 0.025, -17.214], [-7.669, 5.41, -17.595], [-0.94, 6.002, -17.627], [-0.068, 3.658, -16.848], [-8.493, 1.233, -17.167], [-2.576, 4.163, -17.129], [-4.297, 2.383, -16.617], [-6.812, 3.029, -16.682], [-1.739, 1.738, -16.617], [-6.02, 0.533, -16.66], [-6.492, 5.003, -14.904], [-2.232, 6.129, -14.753], [-3.968, 4.324, -14.804], [-1.42, 3.692, -14.568], [-8.136, 3.176, -14.364], [-5.58, 2.472, -14.199], [-0.541, 1.322, -14.239], [-3.109, 1.87, -14.094], [-7.329, 0.732, -14.142], [-9.056, 5.518, -13.974], [-4.733, -0.015, -13.774], [-2.374, 3.275, -11.809], [-6.894, 3.172, -11.69], [-4.696, 5.006, -11.499], [-9.248, 4.796, -11.379], [-2.346, 1.674, -9.377], [-6.94, 1.632, -9.29], [-0.018, 0.068, -9.211], [-4.623, 0.006, -9.154], [-4.629, 4.878, -6.907], [-0.014, 4.92, -6.942], [-2.306, 3.242, -7.001], [-6.976, 3.285, -6.974], [-2.32, 1.64, -4.639], [-6.959, 1.64, -4.639], [0.0, 0.0, -4.639], [-4.639, 0.0, -4.639], [0.0, 4.92, -2.32], [-4.639, 4.92, -2.32], [-6.959, 3.28, -2.32], [-2.32, 3.28, -2.32], [-6.959, 1.64, 0.0], [-2.32, 1.64, 0.0], [-4.639, 0.0, 0.0], [0.0, 0.0, 0.0], [-4.639, 4.92, 2.32], [0.0, 4.92, 2.32], [-2.32, 3.28, 2.32], [-6.959, 3.28, 2.32], [-2.32, 1.64, 4.639], [-6.959, 1.64, 4.639], [0.0, 0.0, 4.639], [-4.639, 0.0, 4.639], [0.004, 4.944, 6.985], [-4.649, 4.953, 6.987], [-6.96, 3.303, 6.936], [-2.324, 3.326, 6.914], [-2.308, 1.621, 9.177], [-6.988, 1.689, 9.269], [-4.676, 6.614, 9.325], [-9.258, 6.548, 9.351], [-2.278, 3.387, 11.361], [-7.008, 3.336, 11.596], [-4.647, 4.904, 11.609], [-0.016, 5.028, 11.764], [-2.343, 1.611, 13.577], [-7.004, 1.385, 13.67], [-0.083, 0.144, 13.967], [-4.584, 6.296, 14.116], [-2.148, 3.257, 15.731], [-0.442, 5.147, 15.96], [-4.792, 3.991, 16.11], [-6.409, 2.126, 16.189], [-2.952, 5.618, 16.387], [-9.01, 2.799, 16.444], [-1.337, 0.93, 16.654], [-7.249, 4.543, 16.524], [-3.832, 1.607, 16.773], [-8.126, 0.378, 17.009], [-5.605, 6.37, 17.017], [-3.271, 3.646, 18.427], [-1.603, 5.57, 18.656], [-7.617, 2.536, 18.672], [-8.396, 5.02, 18.827], [-5.901, 4.344, 18.99], [-5.135, 1.814, 19.046], [-0.827, 3.276, 19.58], [-2.516, 1.408, 19.316], [-4.099, 6.012, 19.068], [-9.257, 0.851, 19.392], [-6.344, 2.577, 21.196], [-5.433, 0.258, 21.248], [-4.578, 4.379, 21.393], [-8.655, 3.176, 22.317], [-7.929, 0.749, 21.834], [-7.124, 4.962, 21.327], [-2.067, 3.829, 21.994], [-1.186, 1.464, 21.741], [-0.354, 5.475, 21.15], [-3.865, 2.058, 22.197], [-2.868, 6.228, 21.327], [-5.862, 4.63, 23.845], [-4.999, 2.343, 24.849], [-4.258, 6.577, 23.762], [-8.37, 5.314, 23.788], [-7.506, 2.986, 24.865], [-6.713, 0.526, 24.412], [-1.615, 5.949, 23.652], [-0.784, 3.62, 24.694], [-9.184, 1.207, 24.199], [-3.376, 4.2, 24.296], [-2.48, 1.752, 24.44]]}}], "notes_on_the_results": {"notes": ["the search could add or remove atoms at the chemical potentials given, as if from a reservoir, and the interface energy includes what that gained; had the two crystals been their only source, with pure elements left over, the same cells would give 0.47 J/m², or less if those elements reacted in turn", "in cell 2 the thin contact has sheared, changed its structure or lost its order, as most atoms in its middle have left its crystal's sites, and the interface energy includes what that gained", "the learned potential has this contact's own cell up to 12% from r²SCAN's, so its choice of cells, and the strain energy that the interface energy rests on, are less sure", "the calculated gap is 0.2 to 0.4 eV narrower than the measured one"]}, "run_times": ["structure search with the learned potential PET-MAD, 2 runs (113 to 174 atoms): 632 to 1,549 s each on 16 vCPUs (AMD EPYC).", "r²SCAN relaxation in our DFT code (174 atoms): 206 s on 60 vCPUs (AMD EPYC).", "r²SCAN single point in our DFT code (174 atoms): 406 s on 60 vCPUs (AMD EPYC).", "r²SCAN relaxation in our DFT code (113 atoms): 140 s on 16 vCPUs (AMD EPYC).", "r²SCAN single point in our DFT code (113 atoms): 192 s on 16 vCPUs (AMD EPYC)."]}